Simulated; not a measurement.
{"formula": "Zr4GeSi", "space_group": "P4/mcc", "property": "surface energy and work function", "of": {"face": "(1 0 0)", "termination": "half a plane of Ge, with Zr at 1.06 Å beneath it as cut"}, "method": {"name": "r²SCAN on a slab", "program": "dft", "known_error": "In our r²SCAN tests, work functions were 0.2 eV too low on average and up to 0.7 (37 faces of 16 crystals), and five elements' mean surface energies within 21% of measurement; compounds' are untested."}, "notes": ["The surface stress is rough: in our test on one face of a metal, it went from 0.8 to 1.9 N/m with the mesh and the thickness.", "The cut leaves half of one plane on each side, and a face that ends in a whole plane can have very different values.", "The cut breaks 28.1 Zr–Zr (2.95 to 3.58 Å), 22.5 Zr–Ge (2.87 Å) and 2.8 Ge–Ge (2.67 Å) bonds per nm², for the two new faces together.", "The slab is bare and stoichiometric. A learned potential (PET-OMat) chose its cut and starting positions, from which r²SCAN relaxed it. A reconstruction may have been missed, and no other thickness was tried."], "structure": {"cell": {"a": 6.651, "c": 5.349}, "sites": [["Zr", "8m", 0.1597, 0.3459, 0], ["Ge", "2a", 0, 0, 0.25], ["Si", "2c", 0.5, 0.5, 0.25]], "relaxed_in": "r²SCAN", "starting_structure": "a calculated one from the Alexandria database", "slab": {"atoms": 48, "thickness_A": 13.3, "surface_cell": {"a": 8.54, "b": 8.54, "gamma": 77.6}}}, "values": {"surface_energy_J_per_m2": 2.29, "work_function_eV": 4.1, "tensile_surface_stress_averaged_over_directions_N_per_m": 2.1, "outer_atoms_move_out_from_slab_middle_A": {"Ge": -0.14}}, "ground_state": {"method": "r²SCAN", "program": "dft", "energy_above_hull_meV_per_atom": 1, "magnetic_order": "none"}, "notes_on_the_results": {"notes": ["Another cut of this face gives 2.41 J/m², as the mean of its two sides."]}, "run_times": {"this_property": ["The learned potential PET-OMat, first guess at the structure, which DFT may not use (12 atoms): 6 s on 4 vCPUs (Intel Xeon).", "The learned potential PET-OMat, screening and relaxations of candidate slabs, 4 runs (at most 112 atoms): from 31 s (1 face) to 2.9 min (13 faces) on 16 vCPUs (AMD EPYC), summing to 4.8 min.", "r²SCAN relaxation in a fixed cell, 5 runs (cell with vacuum): from 27 s (24 atoms, 36 k-points, 5 steps) to 2.7 min (36 atoms, 30 k-points, 5 steps) on 16 vCPUs, summing to 6.1 min.", "r²SCAN single point, 10 runs: from 14 s (12 atoms, 1,053 k-points) to 76 s (48 atoms, 45 k-points, cell with vacuum) on 16 vCPUs (AMD EPYC), summing to 6.3 min.", "Together these used 4.6 vCPU-hours.", "These runs were for 5 cuts of its faces together."]}}